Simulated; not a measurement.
{"formula": "Li3B7O12", "space_group": "P-1", "property": "Bader charges", "method": {"name": "r²SCAN, with Bader's analysis of the density", "program": "our DFT code", "known_error": "In our tests on over 100 crystals, our DFT code's and VASP's mean charges of an element differed by 0.01 e in the median, and by about 0.3 e at most, in perchlorates, where our DFT code's match a calculation with all the electrons."}, "notes": ["A Bader charge is not an oxidation state: in a salt it's usually smaller, and in an alloy it also counts how the atoms share the space.", "Our own script averages the atoms' charges, and gives any maximum of the density on a bond between two like atoms of a non-metal or metalloid to those atoms.", "The remaining notes are on the crystal's structure and ground state.", "The gap in r²SCAN is typically 20 to 30% too narrow, by our tests."], "values": {"mean_charges_e": {"Li": 0.91, "B": 2.43, "O": -1.65}, "mean_basin_volumes_Å3": {"Li": 3.3, "B": 1.4, "O": 15.3}}, "structure": {"cell": {"a": 6.493, "b": 7.842, "c": 8.524, "alpha": 91.91, "beta": 104.94, "gamma": 99.42}, "sites": [["Li", "2i", 0.0151, 0.3061, 0.1857], ["Li", "2i", 0.2178, 0.8005, 0.5303], ["Li", "2i", 0.4862, 0.9238, 0.1929], ["B", "2i", 0.0435, 0.7096, 0.1865], ["B", "2i", 0.0935, 0.0363, 0.7021], ["B", "2i", 0.2145, 0.1367, 0.9944], ["B", "2i", 0.2494, 0.1322, 0.4632], ["B", "2i", 0.2668, 0.504, 0.7728], ["B", "2i", 0.3859, 0.5735, 0.2119], ["B", "2i", 0.4418, 0.275, 0.2761], ["O", "2i", 0.0357, 0.8293, 0.3176], ["O", "2i", 0.0507, 0.1365, 0.3545], ["O", "2i", 0.0593, 0.2381, 0.9742], ["O", "2i", 0.0646, 0.4677, 0.7925], ["O", "2i", 0.2253, 0.0282, 0.8686], ["O", "2i", 0.2616, 0.0563, 0.6074], ["O", "2i", 0.2716, 0.7048, 0.1901], ["O", "2i", 0.3165, 0.4146, 0.2564], ["O", "2i", 0.3277, 0.6586, 0.7129], ["O", "2i", 0.3603, 0.1361, 0.1424], ["O", "2i", 0.4093, 0.3899, 0.8143], ["O", "2i", 0.4399, 0.1987, 0.4303]], "relaxed_in": "r²SCAN", "starting_structure": "a measured one from the Crystallography Open Database"}, "ground_state": {"method": "r²SCAN", "program": "our DFT code", "energy_above_hull_meV_per_atom": 0, "magnetic_order": "none"}, "run_times": {"this_property": ["Our DFT code, r²SCAN single point with Bader charges (44 atoms, 96 k-points): 48 s on 16 vCPUs (AMD EPYC)."]}}